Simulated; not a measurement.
{"formula": "Cs2Ni(SO4)2·6H2O", "space_group": "P2_1/c", "property": "magnetic ground state among collinear orders", "method": {"name": "r²SCAN+U (U = 2.4 eV on Ni)", "program": "dft", "known_error": "On oxides and halides with a U in our tests, it told rightly whether a magnet has a net moment or is an antiferromagnet in 158 of 184, missed measured ordered moments by 0.3 μB on average, and gave an order to 10 of 11 that really have none. Its competing phases and elements may have used one too. Put on one zero, their energies agreed within 0.13 meV per atom in nine of ten, but about one magnetic run in fifty ended in another state."}, "notes": ["The moments are spins alone, and a site's is that within a sphere whose radius is about 0.4 of its atom's shortest bond.", "In our tests on oxides of divalent Mn or Ni, the gap in r²SCAN with a U was mostly too narrow, by up to 1.8 eV."], "caution": "Some of these results are doubtful; see the notes after them.", "values": {"magnetic_order": "ferromagnetic", "kind_of_order_is_decided_in_this_method": false, "net_moment_μB_per_formula_unit": 2.0, "magnetisation_T": 0.065, "site_moments_μB": {"Ni": 1.74}}, "structure": {"cell": {"a": 6.362, "b": 12.742, "c": 9.227, "beta": 106.95}, "sites": [["Cs", "4e", 0.3545, 0.1452, 0.6304], ["Ni", "2a", 0, 0, 0], ["H", "4e", 0.015, 0.681, 0.6491], ["H", "4e", 0.0735, 0.5942, 0.7744], ["H", "4e", 0.0845, 0.1282, 0.2347], ["H", "4e", 0.3145, 0.0976, 0.2079], ["H", "4e", 0.3078, 0.6384, 0.5234], ["H", "4e", 0.333, 0.5581, 0.404], ["S", "4e", 0.2588, 0.6456, 0.1037], ["O", "4e", 0.0122, 0.1071, 0.8313], ["O", "4e", 0.0586, 0.6825, 0.1412], ["O", "4e", 0.158, 0.1112, 0.158], ["O", "4e", 0.1978, 0.5782, 0.9675], ["O", "4e", 0.2942, 0.563, 0.499], ["O", "4e", 0.3864, 0.7374, 0.0786], ["O", "4e", 0.3984, 0.5836, 0.2331]], "relaxed_in": "r²SCAN+U (U = 2.4 eV on Ni)", "starting_structure": "a measured one from the Crystallography Open Database"}, "ground_state": {"method": "r²SCAN+U", "program": "dft", "energy_above_hull_meV_per_atom": 0}, "notes_on_the_results": {"notes": ["The lowest orders that were compared lie within 1 meV per magnetic atom of each other, so in this method the crystal would order only below about 10 K, if at all, unless other pairs of spins couple more strongly.", "The magnetic order is undecided, since the lowest states are too close to rank with confidence. One of them has opposed spins and no net moment, and the values are for another.", "This is the lowest state found from seven collinear starts. With the full k-points, and relaxed only where that promised a gain, the best other state, in which the share of Ni–Ni pairs that are opposed is none at 6.36 Å and all at 7.87 Å, lies within 0.1 meV per Ni of it."]}}